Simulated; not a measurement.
{"formula": "HfZr3O8", "space_group": "I-42m", "property": "point defect", "of": {"defect": "Cr on Hf's site"}, "method": {"name": "HSE06 supercell at one k-point, with the atoms relaxed from where r²SCAN left them after a search in PBEsol, and corrected for its size", "program": "VASP 6.6.1, with our DFT code for the band gap and the permittivities, and pydefect 0.10.1 for the correction", "known_error": "Twelve levels of V to Ni in five semiconductors, none an oxide or halide, lay 0.2 eV too near the valence band on average and up to 0.75; those tests had no relaxation in the hybrid."}, "notes": ["Charges from +2 to −4 were calculated, in a supercell of 60 atoms whose images lie 9.6 Å apart. There, at one mean-value k-point, away from Γ, VASP relaxed 41 defect structures with PBEsol, and then, with r²SCAN, the best at each charge that the defect held. A relaxation stops, often at its first step in the second functional, once it is predicted to gain under 4 meV more in the first or 8 meV in the second, and that gain is counted. One that runs out of steps may have up to 50 meV left. The size correction (after Kumagai and Oba) uses a static permittivity of 18 to 86 by axis.", "Only the nearest neighbours are listed, so longer bonds may be left out.", "The remaining notes are on the crystal's structure and ground state.", "The gap in r²SCAN is typically 20 to 30% too narrow, by our tests."], "caution": "Some of these results are doubtful; see the notes after them.", "structure": {"cell": {"a": 5.084, "c": 10.444}, "sites": [["Hf", "2a", 0, 0, 0], ["Zr", "2b", 0, 0, 0.5], ["Zr", "4d", 0, 0.5, 0.25], ["O", "8i", 0.2487, 0.2487, 0.098], ["O", "8i", 0.2501, 0.2501, 0.8487]], "relaxed_in": "r²SCAN", "starting_structure": "an ordered model of a disordered alloy, made by putting other elements into a structure from the Materials Project or the Crystallography Open Database and relaxing it with the learned potential PET-OMat"}, "values": {"host_band_gap_eV": 5.84, "stable_charges": [2, 1, 0, -1, -2, -4], "transition_levels": [{"charges": "+2/+1", "above_valence_band_eV": 1.6, "below_conduction_band_eV": 4.24}, {"charges": "+1/0", "above_valence_band_eV": 1.69, "below_conduction_band_eV": 4.14}, {"charges": "0/-1", "above_valence_band_eV": 2.34, "below_conduction_band_eV": 3.5}, {"charges": "-1/-2", "above_valence_band_eV": 4.38, "below_conduction_band_eV": 1.46}, {"charges": "-2/-4", "above_valence_band_eV": 5.68, "below_conduction_band_eV": 0.16}], "capture_of_a_carrier": {"charge_before": 0, "captures": "electron", "zero_phonon_line_eV": 3.5, "relaxation_energy_eV": 2.03, "mean_phonon_energy_meV": 61, "huang_rhys_factor": 33.4, "classical_barrier_to_nonradiative_capture_eV": 0.27, "emission_peak_if_radiative_eV": 1.47, "emission_width_at_300_K_eV": 0.91}}, "ground_state": {"method": "r²SCAN", "program": "our DFT code", "energy_above_hull_meV_per_atom": 32, "magnetic_order": "none"}, "notes_on_the_results": {"notes": ["VASP then relaxed the perfect cell and seven of the defect's structures in HSE06, on the same lattice. The perfect cell's atoms hardly moved. The valence-band top is the perfect cell's highest level, moved by r²SCAN's step from its k-point to the true top. The gap of 5.84 eV is HSE06's by our DFT code on r²SCAN's structure, plus the 0.01 eV by which relaxing widened it at the cell's k-point. These values leave out spin–orbit coupling, which hardly changes the ground state's gap.", "With r²SCAN, VASP also ran the states that are stable or nearly so in a larger supercell, of 144 atoms whose images lie 12.0 Å apart, but not every run there finished and came to rest. So they all keep the first cell's energies.", "As the Fermi level rises through the gap, the defect's charge goes from +2 to +1, then 0, then −1, then −2, then −4. (+2/+1) lies 1.60 eV above the valence-band top and 4.24 eV below the conduction-band bottom. (+1/0) lies 1.69 eV above the valence-band top and 4.14 eV below the conduction-band bottom. (0/−1) lies 2.34 eV above the valence-band top and 3.50 eV below the conduction-band bottom. (−1/−2) lies 4.38 eV above the valence-band top and 1.46 eV below the conduction-band bottom. (−2/−4) lies 5.68 eV above the valence-band top and 0.16 eV below the conduction-band bottom. It takes more than one electron at once (negative U), and there the charge −3 lies 0.25 eV higher.", "Counting from the valence-band top, the study from r²SCAN's energies, in HSE06's gap of 5.83 eV on r²SCAN's structure, has (+2/+1) at 2.01 eV; (+1/0) at 2.09 eV; (0/−1) at 2.76 eV; (−1/−2) at 4.65 eV; (−2/−4) at 5.51 eV.", "At a charge of +2, it has 4 O at 1.64 Å, where Hf had 8 O at 2.06 to 2.40 Å. At a charge of +1, with one unpaired electron and 91% of the atoms' spin on one Cr, it has 4 O at 1.72 Å, where Hf had 8 O at 2.06 to 2.40 Å. At a charge of 0, with two unpaired electrons and 96% of the atoms' spin on one Cr, it has 4 O at 1.82 Å, where Hf had 8 O at 2.06 to 2.40 Å. At a charge of −1, with three unpaired electrons and 96% of the atoms' spin on one Cr, it has 6 O at 1.95 to 2.10 Å, where Hf had 8 O at 2.06 to 2.40 Å, and lies 0.4 Å off the site. At a charge of −2, with four unpaired electrons and 97% of the atoms' spin on one Cr, it has 6 O at 2.00 to 2.30 Å, where Hf had 8 O at 2.06 to 2.40 Å, and lies 0.4 Å off the site.", "The defect's own relaxation in HSE06 gained 0.06 eV at +2, 0.05 eV at +1, 0.01 eV at 0, 0.01 eV at −1, 0.02 eV at −2, 0.13 eV at −3 and 0.05 eV at −4.", "At a charge of 0 the defect can capture an electron from the conduction-band bottom, which frees 3.50 eV. The atoms then move, by 5.4 amu^½ Å in mass-weighted distance, and give 2.03 eV to phonons, so the emission peaks at 1.47 eV. Of that relaxation, 0.42 eV is the correction for the cell's size, mostly for the ions' polarisation beyond it. The motion and its forces are only those within the cell. By the forces that set off that motion, the phonons' mean energy is 61 meV, and so the Huang–Rhys factor is 33. That makes the band 0.83 eV wide at half its height in the cold, and 0.91 eV at 300 K. The two states' parabolas cross 0.27 eV up, which is the classical barrier to capture without light. Any error in HSE06's gap passes into these energies. Stiff modes rule the phonons' mean energy, so the Huang–Rhys factor is a lower bound. This isn't the light of a transition within Cr's own d or f shells, which wasn't calculated. In our one test, HSE06 put the emission of C in GaN 0.6 eV too low.", "At a charge of 0 and −4 at least one starting structure didn't settle, or rearranged the whole cell, and is left out. Where Cr has a partly filled d or f shell, its levels are less sure, since its starting structures and spins are r²SCAN's, and a hybrid too can misplace such a shell. That near the conduction-band bottom, and at so high a charge, (−2/−4) may not lie in the gap at all, given the error of the correction for the cell's size.", "The charge +1 is stable by only 0.04 eV, which is within this method's error, so it may not be stable at all. In the study in r²SCAN, the last electron at a charge of −4 is bound hardly more deeply, if at all, than one that traps itself in the perfect crystal, which gains 0.31 eV with its self-interaction avoided. So it may belong or pass to the host, and that charge may not be stable. HSE06 often makes so wide a gap too narrow, by a few tenths of an eV or, in the widest, by over 2 eV, so levels may lie further from one edge or both than is given, and one just inside the true gap may be missed."]}, "run_times": {"this_property": ["Our DFT code, HSE06 single point with band energies (12 atoms, 75 k-points, bands at 7 k-points): 78 s on 16 vCPUs (AMD EPYC).", "Our DFT code, r²SCAN single point with band energies (12 atoms, 147 k-points, bands at 4 k-points): 10 s on 4 vCPUs (AMD EPYC).", "Our DFT code, r²SCAN DFPT Γ-point phonons, permittivity and Born charges with their ground state (12 atoms, 75 k-points, 75-point k-mesh for the density and further k-points of its own for the field's response): 21 s on 16 vCPUs (AMD EPYC).", "pydefect, finite-size charge corrections, 51 runs: 2 to 3 s each on 4 vCPUs, summing to 2.1 min.", "Its runs, timed or not, include those on the perfect crystal, and the semilocal search for the defect's structures."]}}